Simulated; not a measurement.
{"formula": "Sr2Au2Zn3", "space_group": "C2/m", "property": "plasma frequency and Fermi velocity", "method": {"name": "r²SCAN", "program": "The DFT code and BoltzTraP2 26.3.1", "known_error": "In our tests on 28 metals, its plasma frequencies missed the measured ones by 13% in the median and were mostly too high, most of all in the magnets Fe and FeSn, at 1.7 and 2.6 times the measured."}, "notes": ["BoltzTraP2 interpolated the bands from 2732 irreducible k-points. The sums over the Fermi surface are at 300 K, without spin–orbit coupling. The plasma frequency is Drude's, unscreened. All electrons are taken to have one mean free path λ, which isn't calculated. Correlations that make electrons heavier are left out."], "structure": {"cell": {"a": 11.243, "b": 4.246, "c": 7.555, "beta": 117.31}, "sites": [["Sr", "4i", 0.3663, 0, 0.2376], ["Au", "4i", 0.36, 0, 0.7936], ["Zn", "2a", 0, 0, 0], ["Zn", "4i", 0.1492, 0, 0.4286]], "relaxed_in": "r²SCAN", "starting_structure": "a calculated one from the Alexandria database"}, "values": {"plasma_frequency_eV": 4.62, "rms_fermi_velocity_1e5_m_per_s": 6.24, "resistivity_times_mean_free_path_1e-16_ohm_m2": 15.9, "lowest_plasma_frequency_eV": 3.54, "highest_plasma_frequency_eV": 5.37, "resistivity_times_mean_free_path_along_best_axis_1e-16_ohm_m2": 12.7, "resistivity_times_mean_free_path_along_worst_axis_1e-16_ohm_m2": 21.6}, "ground_state": {"method": "r²SCAN", "program": "dft", "energy_above_hull_meV_per_atom": 66, "magnetic_order": "none"}, "notes_on_the_results": {"notes": ["The plasma frequency is 5.37 eV along b, 4.76 at 11° from the normal to the ab plane and 3.54 at 11° from a, with a root mean square of 4.62. On their own k-mesh, these sums have 0.48 states per eV and atom at the Fermi level.", "The resistivity times λ is 12.7 × 10⁻¹⁶ Ω m² along b, 15.7 at 4° from the normal to the ab plane and 21.6 at 4° from a, with a harmonic mean of 15.9."]}, "run_times": {"this_property": ["r²SCAN single point with band energies, 8 runs (7 atoms, 288 k-points): from 7 s (bands at 128 k-points) to 25 s (bands at 1,366 k-points) on 16 vCPUs (AMD EPYC), summing to 2.0 min.", "BoltzTraP2, band interpolation and Boltzmann transport, 4 runs (7 atoms, 4 bands): from 6 s (128 irreducible k-points) to 36 s (2,732 irreducible k-points) on 4 vCPUs (Intel Xeon), summing to 60 s.", "Together these used 37 vCPU-minutes."]}}